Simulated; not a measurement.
{"formula": "FeBr2", "space_group": "P-3m1", "property": "the electronic and static permittivities, Born charges and optical vibrations at Γ", "method": {"name": "the dielectric response, starting from the crystal as relaxed in r²SCAN0", "program": "our DFT code", "run_in": "r²SCAN+U+rVV10, with PBEsol+U's ε∞", "as_run": ["A magnet's response isn't set up here in r²SCAN0, and r²SCAN gave no gap of 0.3 eV or more, so the crystal was relaxed again in r²SCAN+U+rVV10, with a U of 2.5 eV on Fe. Its cell is then 5.0% smaller, with the space group C2/m, and its gap on the k-mesh is 2.76 eV."], "in_general": "Perturbation theory gives the electronic permittivity and, except in most magnets, the Born charges. Where it can't take the ground state's functional, another stands in. Harmonic vibrations give the ions' part. Against measurements, r²SCAN's electronic permittivity was typically 5% off (HSE06's 2%), at worst 31% high or 66% low, and the top frequency 3%. Across 120 crystals, r²SCAN's static permittivity was typically 4% off below 20, and 21% above. Our DFT code gives the electrons' response and force constants. A repeat uses VASP. Our own scripts take slopes where runs give only forces or Berry phases, impose symmetry and sum rules, find the modes, and apply Gonze and Lee's formulas."}, "caution": "Some of these results are doubtful; see the notes after them.", "values": {"electronic_permittivity": "4.37 (in PBEsol+U, on the structure from r²SCAN+U+rVV10)", "static_permittivity": 7.4, "refractive_index": "2.091 (in PBEsol+U, on the structure from r²SCAN+U+rVV10)", "birefringence": "0.278 (in PBEsol+U, on the structure from r²SCAN+U+rVV10)", "lowest_optical_vibration_at_Γ_in_cm⁻¹": "92 (in r²SCAN+U+rVV10)", "highest_vibration_at_Γ_without_the_longitudinal_shift_in_cm⁻¹": "224 (in r²SCAN+U+rVV10)", "highest_vibration_at_Γ_with_the_longitudinal_shift_in_cm⁻¹": 250}, "structure": {"cell": {"a": 3.785, "c": 6.516}, "sites": [["Fe", "1a", 0, 0, 0], ["Br", "2d", "1/3", "2/3", 0.2275]], "relaxed_in": "r²SCAN0", "starting_structure": "a measured one from the Crystallography Open Database"}, "notes_on_the_results": {"notes": ["A magnet's response isn't set up here in r²SCAN0, and r²SCAN gave no gap of 0.3 eV or more, so the crystal was relaxed again in r²SCAN+U+rVV10, with a U of 2.5 eV on Fe. Its cell is then 5.0% smaller, with the space group C2/m, and its gap on the k-mesh is 2.76 eV.", "Our DFT code calculated the vibrations at Γ and the Born charges in r²SCAN+U+rVV10, from the forces and the Berry phases with atoms moved, for the relaxed crystal, in its magnetic order and averaged over that order's domains. Perturbation theory here doesn't take that functional with spin, so the electronic permittivity is PBEsol+U's, on the same structure. HSE06 gave no electronic permittivity. The hybrid's run starts from a semilocal one with whole bands filled, and that did not reach self-consistency, as can happen where it has no gap. So PBEsol stood in, with a U of 3.5 eV on Fe. In our tests PBEsol+U's value was 8 to 34% above HSE06's in seven magnets, so it doesn't compare well with another crystal's in HSE06.", "Electronic permittivity ε∞, with the ions held: 4.82 along b, and from 3.67 to 4.63 in the plane of a and c, with a mean of 4.37. Well below the gap and above the vibrations, the mean gives a refractive index of 2.091, and the birefringence is 0.278. Light that passes straight through the layers has indices of 2.151 and 2.194, which differ by 0.043.", "Born charges in e, as means over directions: Fe +2.13 (principal values +1.35, +2.31 and +2.74), Br −1.07 (principal values −1.37, −1.16 and −0.67).", "Static permittivity, with the ions free and the cell held: 8.42 along b, and from 4.27 to 9.41 in the plane of a and c, with a mean of 7.36. For a field straight across the layers it is 4.27. Of the 2.99 that the ions add to the mean, 1.53 comes from the vibration at 151 cm⁻¹ (kinetic energy 74% Fe and 26% Br), 1.20 from that at 152 cm⁻¹ (74% Fe and 26% Br) and 0.26 from that at 224 cm⁻¹ (74% Fe and 26% Br). The polar vibrations' mean frequency, weighted by what each adds and taken over inverse squares, is 155 cm⁻¹.", "Optical vibrations at Γ, without the longitudinal shift, in cm⁻¹: 92, 96, 151*, 152*, 159, 224*. Those marked * are infrared-active. The lowest one's kinetic energy is 100% Br, and the highest one's 74% Fe and 26% Br. With the field that a long polar wave brings, the highest frequency in any direction is 250 cm⁻¹.", "For comparison, the crystal was relaxed again and calculated wholly in PBEsol, with a U of 3.5 eV on Fe, without dispersion forces. Its volume there is 3.5% larger. That gives a mean electronic permittivity of 4.13 and a static one of 6.92, with the lowest vibration at 86 cm⁻¹."], "on_the_method": {"caveats": ["Our DFT code calculated the vibrations at Γ and the Born charges in r²SCAN+U+rVV10, from the forces and the Berry phases with atoms moved, for the relaxed crystal, in its magnetic order and averaged over that order's domains. Perturbation theory here doesn't take that functional with spin, so the electronic permittivity is PBEsol+U's, on the same structure. HSE06 gave no electronic permittivity. The hybrid's run starts from a semilocal one with whole bands filled, and that did not reach self-consistency, as can happen where it has no gap. So PBEsol stood in, with a U of 3.5 eV on Fe. In our tests PBEsol+U's value was 8 to 34% above HSE06's in seven magnets, so it doesn't compare well with another crystal's in HSE06."]}}, "run_times": {"this_calculation": ["Our DFT code, r²SCAN+rVV10 single point (3 atoms, 108 k-points, spin-polarised): 33 s on 4 vCPUs (Intel Xeon).", "Our DFT code, r²SCAN+rVV10 relaxation, 3 runs (3 atoms, spin-polarised): from 20 s (600 k-points, 6 steps) to 62 s (256 k-points, 10 steps) on 16 vCPUs (AMD EPYC), summing to 2.0 min.", "Our DFT code, r²SCAN+U+rVV10 single point, 6 runs (3 atoms, spin-polarised): from 4 s (75 k-points, light settings) to 26 s (120 k-points) on 4 vCPUs (AMD EPYC), summing to 65 s.", "Our DFT code, r²SCAN+U+rVV10 search for the lowest filling of the orbitals, 3 runs (3 atoms, spin-polarised, light settings): from 10 s (32 k-points) to 38 s (36 k-points) on 4 vCPUs (AMD EPYC), summing to 73 s.", "Our DFT code, r²SCAN+U+rVV10 relaxation, stopped by an error (3 atoms, 108 k-points, spin-polarised, 30 steps): 16 min on 4 vCPUs (AMD EPYC).", "Our DFT code, r²SCAN+U+rVV10 relaxation, stopped by an error (3 atoms, 120 k-points, spin-polarised, 30 steps): 13 min on 16 vCPUs (AMD EPYC).", "Our DFT code, r²SCAN+U+rVV10 relaxation, 3 runs (3 atoms, spin-polarised): from 54 s (120 k-points, 2 steps) to 2.3 min (120 k-points, 3 steps) on 16 vCPUs (AMD EPYC), summing to 5.2 min.", "Our DFT code, r²SCAN+U+rVV10 single point with band energies, 3 runs (3 atoms, 500 k-points, spin-polarised): from 10 s (bands at 40 k-points) to 23 s (bands at 415 k-points) on 16 vCPUs (AMD EPYC), summing to 49 s.", "Our DFT code, r²SCAN+U+rVV10 finite-difference Γ-point phonons with their ground state (3 atoms, 196 k-points, spin-polarised): 2.1 min on 16 vCPUs (AMD EPYC).", "Our DFT code, r²SCAN+U+rVV10 single point with Berry-phase polarisation, 10 runs (3 atoms, 320 k-points, spin-polarised): 52 s to 2.4 min each on 4 vCPUs (AMD EPYC), summing to 16 min.", "Our DFT code, HSE06 single point (3 atoms, 75 k-points, spin-polarised): 6.2 min on 16 vCPUs (AMD EPYC).", "Our DFT code, HSE06 DFPT permittivity and Born charges with their ground state, with its SCF unconverged, 2 runs (3 atoms, 75 k-points, spin-polarised): 27 to 69 s each on 16 vCPUs (AMD EPYC).", "Our DFT code, PBEsol+U single point, 7 runs (3 atoms, spin-polarised): from 2 s (75 k-points, light settings) to 26 s (120 k-points) on 4 vCPUs (AMD EPYC), summing to 56 s.", "Our DFT code, PBEsol+U search for the lowest filling of the orbitals, 3 runs (3 atoms, 32 k-points, spin-polarised, light settings): 2 to 3 s each on 4 vCPUs (AMD EPYC), summing to 7 s.", "Our DFT code, PBEsol+U single point with band energies, 6 runs (3 atoms, 500 k-points, spin-polarised): from 13 s (bands at 15 k-points) to 23 s (bands at 415 k-points) on 4 vCPUs (AMD EPYC), summing to 1.7 min.", "Our DFT code, PBEsol+U DFPT permittivity and Born charges with their ground state (3 atoms, 196 k-points, 256-point k-mesh for the field's response in a reduced basis, 720-point k-mesh for the sum of the electric susceptibility, spin-polarised): 37 s on 16 vCPUs (AMD EPYC).", "Our DFT code, PBEsol+U relaxation (3 atoms, 120 k-points, spin-polarised, 18 steps): 70 s on 4 vCPUs (AMD EPYC).", "Our DFT code, PBEsol+U relaxation (3 atoms, 500 k-points, spin-polarised, 13 steps): 2.2 min on 16 vCPUs (AMD EPYC).", "Our DFT code, PBEsol+U DFPT Γ-point phonons, permittivity and Born charges with their ground state (3 atoms, 168 k-points, 192-point k-mesh for the field's response in a reduced basis, 10×10×10 k-mesh for the sum of the electric susceptibility, spin-polarised): 97 s on 16 vCPUs (AMD EPYC).", "Together these used 12 vCPU-hours."]}}